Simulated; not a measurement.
{"formula": "Sr2(SO3)(SO4)", "space_group": "Cm", "property": "spin–orbit splittings at the band edges", "method": {"name": "r²SCAN with spin–orbit coupling", "program": "dft", "known_error": "In our tests on 11 semiconductors with no atom heavier than tellurium, r²SCAN's split-off energies were typically 5% under the measured ones (in Carrier and Wei, arXiv:cond-mat/0403409), while its gaps are usually too narrow, and its spin splittings have had only one test against measurement (Sakano et al., arXiv:1205.3005)."}, "notes": ["The bands, and so the gap, were made self-consistent with spin–orbit coupling, with no atom moved.", "Coordinates of k are in the reciprocal axes of the conventional cell.", "The remaining notes are on the crystal's structure and ground state.", "The gap in r²SCAN is typically 20 to 30% too narrow, by our tests."], "values": {"r²SCAN_gap_without_the_coupling_eV": 5.65, "r²SCAN_gap_with_the_coupling_eV": 5.64, "valence_top_at": "near k = (0.63, 0, 0.2)", "conduction_bottom_at": "zone-boundary point k = (0.5, 0.5, 0)", "valence_spin_splitting_meV": 1, "conduction_spin_splitting_meV": 0, "conduction_spin_splitting_coefficient_α_eV_Å": "under 0.05"}, "structure": {"cell": {"a": 8.354, "b": 8.654, "c": 4.893, "beta": 111.24}, "sites": [["Sr", "4b", 0, 0.2286, 0], ["S", "2a", 0.2499, 0, 0.6167], ["S", "2a", 0.7433, 0, 0.3843], ["O", "2a", 0.1758, 0, 0.2929], ["O", "2a", 0.4406, 0, 0.7246], ["O", "2a", 0.8534, 0, 0.7093], ["O", "4b", 0.1959, 0.1425, 0.728], ["O", "4b", 0.3, 0.3567, 0.2588]], "relaxed_in": "r²SCAN", "starting_structure": "a calculated one from the Alexandria database"}, "ground_state": {"method": "r²SCAN", "program": "dft", "energy_above_hull_meV_per_atom": 89, "magnetic_order": "none"}, "notes_on_the_results": {"notes": ["Without the coupling, neither edge is a threefold level that lies clear of the other bands, so no split-off energy is given.", "Spins at the valence edge: the band's two branches lie 1.1 meV apart. The edge is a valley away from the k-points at which time reversal makes them meet, so it has no linear coefficient.", "Spins at the conduction edge: the band's two branches lie within 1 meV of each other. Near the zone-boundary point k = (0.5, 0.5, 0) they have no splitting that is linear in k, or one with a coefficient under 0.05 eV Å. The fit gives about 0.027, which is too small to be resolved here."]}, "run_times": {"this_property": ["r²SCAN+SOC single point with band energies (11 atoms, 60 k-points, with a search for the band edges over many further k-points): 21 s on 16 vCPUs (AMD EPYC)."]}}